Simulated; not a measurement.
{"formula": "LiCuO", "space_group": "I4/mmm", "property": "band gap under pressure", "method": {"name": "r²SCAN, from cells of slightly less and more volume with the shape and atoms relaxed, at 0 K", "program": "dft", "known_error": "In our tests of r²SCAN on nine mostly stiff crystals without moments, the gap's dE/d ln V was on average 1.0 eV from the measured one and its dE/dP 7 meV per GPa, though a soft crystal's error per GPa can be many times that."}, "notes": ["The remaining notes are on the crystal's structure and ground state.", "r²SCAN puts Cu's and Ag's filled d levels too high, so such a compound's gap is typically 0.8 to 1.5 eV too narrow, and can close."], "caution": "Some of these results are doubtful; see the notes after them.", "structure": {"cell": {"a": 8.394, "c": 3.824}, "sites": [["Li", "8i", 0.3518, 0, 0], ["Cu", "8h", 0.3412, 0.3412, 0], ["O", "8j", 0.1904, 0.5, 0]], "relaxed_in": "r²SCAN", "starting_structure": "a measured one from the Crystallography Open Database"}, "values": {"gap_slope_with_pressure_meV_per_GPa": -26.3, "gap_slope_with_log_volume_eV": 2.04, "least_direct_gap_slope_with_log_volume_eV": null, "hydrostatic_bulk_modulus_GPa": 77.7}, "ground_state": {"method": "r²SCAN", "program": "dft", "energy_above_hull_meV_per_atom": 0, "band_gap_eV": 1.49, "magnetic_order": "none"}, "notes_on_the_results": {"notes": ["With 2% less and more volume (steps of 0.02 in ln V), and the shape and atoms relaxed, the pressure changes by +1.63 and −1.48 GPa, which is a bulk modulus of 77.7 GPa. Each 1% of volume changes a by 0.24% and c by 0.52%.", "The r²SCAN gap changes by −41 meV when squeezed and by +41 meV when stretched, so dE/d ln V is 2.04 eV and dE/dP is −26.3 meV per GPa.", "The least direct gap changes by −26 meV when squeezed and by −7 meV when stretched. Those make no single slope. The squeezed side alone gives a dE/d ln V of 1.32 eV and the stretched side −0.37, and neither counts as a result."]}, "run_times": {"this_property": ["r²SCAN relaxation in a fixed cell, 5 runs (12 atoms, 320 k-points): from 7 s (1 step) to 10 s (3 steps) on 16 vCPUs (AMD EPYC), summing to 40 s.", "r²SCAN single point with band energies, 3 runs (12 atoms, 81 k-points, bands at 36 k-points): 7 to 8 s each on 4 vCPUs (AMD EPYC), summing to 23 s.", "Together these used 12 vCPU-minutes."]}}